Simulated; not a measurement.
{"formula": "Cu4HfS4", "space_group": "I-42m", "property": "Seebeck coefficient against doping and temperature", "of": {"carriers": "electrons"}, "method": {"name": "Boltzmann equation at a constant relaxation time, on r²SCAN's bands with spin–orbit coupling", "program": "The DFT code and BoltzTraP2 26.3.1", "known_error": "In our only tests with gaps over 1 eV in r²SCAN, on three oxides and TiCoSb, whose gaps reach 2.2 eV, it fell short of all 14 measured coefficients, typically by a third."}, "notes": ["BoltzTraP2 interpolated the bands from 168 k-points that symmetry leaves distinct, and misses further points near the edges by about 1 meV.", "Each mass is that of one parabolic band with as many electrons and the same conductivity or Seebeck coefficient.", "While one sign of carrier conducts, the coefficient depends on how the relaxation time changes with energy, and not on its length. The second set of values has scattering in proportion to the density of states, which in doped crystals missed measurements by more, nearly always falling short, and sometimes had the wrong sign.", "The highest power factor is sought among the dopings of 10¹⁷ to 10²¹ per cm³ that give the coefficient the carriers' own sign, and leave the Fermi level within 0.5 eV of the gap.", "Doping only moves the Fermi level in the static crystal's bands, which is crude at 10²¹ per cm³. Phonon drag and polarons are left out, and whether the crystal can be so doped or so heated isn't calculated.", "The remaining notes are on the crystal's structure and ground state.", "r²SCAN puts Cu's and Ag's filled d levels too high, so such a compound's gap is typically 0.6 to 1.1 eV too narrow, and can close."], "caution": "Some of these results are doubtful; see the notes after them.", "values": {"net_doping_per_cm3": [1e+18, 1e+19, 1e+20, 1e+21], "seebeck_coefficient_microvolt_per_K": {"300 K": [-503, -308, -138, -41], "600 K": [-605, -408, -220, -85], "900 K": [-671, -474, -281, -125]}, "seebeck_coefficient_with_scattering_by_density_of_states_microvolt_per_K": {"300 K": [-436, -243, -85, 4], "600 K": [-534, -338, -153, -13], "900 K": [-592, -394, -202, -40]}, "seebeck_coefficient_by_axis_microvolt_per_K": {"a": {"300 K": [-504, -309, -138, -30], "600 K": [-600, -402, -213, -68], "900 K": [-659, -461, -267, -107]}, "c": {"300 K": [-483, -288, -145, -124], "600 K": [-772, -576, -401, -183], "900 K": [-832, -634, -435, -213]}}, "conductivity_over_relaxation_time_1e18_per_ohm_m_s": {"300 K": [0.048, 0.48, 4.4, 29], "600 K": [0.041, 0.4, 3.8, 27], "900 K": [0.033, 0.33, 3.2, 24]}, "conductivity_over_relaxation_time_by_axis_1e18_per_ohm_m_s": {"a": {"300 K": [0.071, 0.7, 6.5, 38], "600 K": [0.059, 0.58, 5.5, 35], "900 K": [0.047, 0.46, 4.4, 31]}, "c": {"300 K": [0.0027, 0.026, 0.2, 10], "600 K": [0.0039, 0.039, 0.43, 12], "900 K": [0.0072, 0.072, 0.78, 12]}}, "fermi_level_above_the_conduction_band_bottom_eV": {"300 K": [-0.08, -0.02, 0.06, 0.25], "600 K": [-0.23, -0.11, 0.02, 0.23], "900 K": [-0.41, -0.23, -0.05, 0.2]}, "conductivity_mass_in_electron_masses": {"300 K": [0.59, 0.59, 0.64, 0.97], "600 K": [0.7, 0.7, 0.73, 1.0], "900 K": [0.84, 0.85, 0.88, 1.1]}, "seebeck_mass_in_electron_masses": {"300 K": [1.1, 1.1, 1.2, 1.4], "600 K": [1.2, 1.2, 1.2, 1.5], "900 K": [1.3, 1.3, 1.4, 1.6]}, "highest_power_factor_over_relaxation_time_1e10_W_per_m_K2_s": {"300 K": 8.4, "600 K": 21, "900 K": 38}, "doping_at_that_power_factor_per_cm3": {"300 K": 1e+20, "600 K": 3e+20, "900 K": 8e+20}, "seebeck_coefficient_at_that_power_factor_microvolt_per_K": {"300 K": -131, "600 K": -142, "900 K": -137}, "gap_of_these_bands_eV": 1.89}, "structure": {"cell": {"a": 5.525, "c": 10.73}, "sites": [["Cu", "4c", 0, 0.5, 0], ["Cu", "4e", 0, 0, 0.2596], ["Hf", "2a", 0, 0, 0], ["S", "8i", 0.2501, 0.2501, 0.3724]], "relaxed_in": "r²SCAN", "starting_structure": "a calculated one from the Alexandria database"}, "ground_state": {"method": "r²SCAN", "program": "dft", "energy_above_hull_meV_per_atom": 57, "magnetic_order": "none"}, "notes_on_the_results": {"notes": ["The bands have a gap of 1.89 eV, against a gap of 1.97 eV without spin–orbit coupling.", "Within 0.3 eV of their bottom, the conduction bands have minima at Γ (one valley) and at a point near k = (0.19, 0.19, 1) (4 valleys, in one spin–orbit branch, 0.17 eV higher). Here k is in the reciprocal axes of the conventional cell. Valleys with a barrier of under 15 meV between them count as one. Where the coupling parts the spins, a valley that is named for a point may lie beside it.", "The values without an axis are for grains of all orientations side by side. It can conduct under 5% as well along c as it does at best, so the coefficient there is of little use."]}, "run_times": {"this_property": ["r²SCAN+SOC single point with band energies, 3 runs (9 atoms, 75 k-points): from 18 s (bands at 30 k-points) to 42 s (bands at 113 k-points) on 16 vCPUs (Intel Xeon), summing to 87 s.", "BoltzTraP2, band interpolation and Boltzmann transport (9 atoms, 24 bands, 168 irreducible k-points): 9 s on 4 vCPUs (AMD EPYC).", "BoltzTraP2, band interpolation and search for valleys (9 atoms, 24 bands, 168 irreducible k-points): 3 s on 4 vCPUs (AMD EPYC).", "Together these used 24 vCPU-minutes."]}}